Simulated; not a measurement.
{"formula": "ScVRh4Ga2", "space_group": "P4/mmm", "property": "magnetic ground state among collinear orders", "method": {"name": "r²SCAN", "program": "dft", "known_error": "On metals of V to Ni other than oxides and halides in our tests, it told rightly whether a magnet has a net moment or is an antiferromagnet in 82 of 96, made strong magnets' net moments 14% too large on average, and gave moments to 13 of 22 that have no magnetic order. Its competing phases and elements may have used any of our builds. Put on one zero, their energies agreed within 0.13 meV per atom in nine of ten, but about one magnetic run in fifty ended in another state."}, "notes": ["The moments are spins alone, and a site's is that within a sphere whose radius is about 0.4 of its atom's shortest bond.", "The polarisation is averaged over about 0.1 eV.", "Moments that are too large can reverse the polarisation's sign, as they do in iron.", "In our tests r²SCAN made most magnetic metals' net moments too large, a few by over half. A weak moment can be several times too large, and even a large one may not be real."], "caution": "Some of these results are doubtful; see the notes after them.", "values": {"magnetic_order": "ferromagnetic", "kind_of_order_is_decided_in_this_method": false, "net_moment_μB_per_formula_unit": 1.95, "magnetisation_T": 0.2, "site_moments_μB": {"V": 1.56, "Rh": 0.07}, "spin_polarisation_at_fermi_level_percent": 75, "list_of_orders": [{"order": "parallel spins", "energy_meV_per_magnetic_atom": 0}, {"order": "spins opposed in 1/4 of the V–V pairs at 4.31 Å and half at 6.12 Å", "energy_meV_per_magnetic_atom": 8.9}, {"order": "spins opposed in none of the V–V pairs at 4.31 Å and all at 6.12 Å", "energy_meV_per_magnetic_atom": 11.3}, {"order": "spins opposed in half of the V–V pairs at 4.31 Å and none at 6.12 Å", "energy_meV_per_magnetic_atom": 12.6}, {"order": "spins opposed in all of the V–V pairs at 4.31 Å and all at 6.12 Å", "energy_meV_per_magnetic_atom": 13.3}]}, "structure": {"cell": {"a": 4.314, "c": 6.12}, "sites": [["Sc", "1a", 0, 0, 0], ["V", "1d", 0.5, 0.5, 0.5], ["Rh", "4i", 0, 0.5, 0.2582], ["Ga", "1b", 0, 0, 0.5], ["Ga", "1c", 0.5, 0.5, 0]], "relaxed_in": "r²SCAN", "starting_structure": "a calculated one from the Open Quantum Materials Database"}, "ground_state": {"method": "r²SCAN", "program": "dft", "energy_above_hull_meV_per_atom": 20}, "notes_on_the_results": {"notes": ["A second start reached a lower form with another magnetic state, so the kind of order isn't decided.", "By their coarse meshes of k-points, the list's energies can be several meV off.", "Started from a learned potential's guess instead, DFT relaxes the crystal into another form, with space group P4/mmm and 14.26 Å³ per atom, which is 6 meV per atom lower, and which the energy above the hull doesn't count. That form has no moments.", "This is the lowest state found from eight collinear starts. The list's distances and energies, per V, are from rougher runs with fewer k-points, on the structure relaxed from parallel spins. With the two compared states relaxed and with the full k-points, the best other state of short period (spins opposed in none of the pairs at 4.31 Å and all at 6.12 Å) lies 13.1 meV per V higher. An order that turns over less often, as with two layers up and two down, or unevenly, as with one spin in four, lies closer to parallel spins, at +8.3 meV per V with the full k-points, but isn't counted as the best other state. The list leaves out further states, from +16.3 up."]}}